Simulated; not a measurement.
{"formula": "MgCoAs2O7", "space_group": "P2_1/c", "property": "Bader charges", "method": {"name": "r²SCAN+U (U = 2.3 eV on Co), with Bader's analysis of the density", "program": "our DFT code", "known_error": "In our tests on over 100 crystals, our DFT code's and VASP's mean charges of an element differed by 0.01 e in the median, and by about 0.3 e at most, in perchlorates, where our DFT code's match a calculation with all the electrons."}, "notes": ["Sites are numbered by element in the order of the structure's list, and are given only where an element's atoms differ by 0.05 e or more.", "A Bader charge is not an oxidation state: in a salt it's usually smaller, and in an alloy it also counts how the atoms share the space.", "Our own script averages the atoms' charges, and gives any maximum of the density on a bond between two like atoms of a non-metal or metalloid to those atoms.", "The remaining notes are on the crystal's structure and ground state.", "In our tests on oxides, the gap in r²SCAN with a U missed measured ones by 0.5 eV on average, and was about as often too wide as too narrow.", "r²SCAN+U can choose the wrong magnetic order, or give one to a crystal that really has none."], "caution": "The crystal's structure or ground state is in some doubt; see the notes after the results.", "structure": {"cell": {"a": 7.208, "b": 8.527, "c": 9.572, "beta": 114.73}, "sites": [["Mg", "4e", 0.2319, 0.0691, 0.1132], ["Co", "4e", 0.3065, 0.0573, 0.6722], ["As", "4e", 0.0458, 0.736, 0.7319], ["As", "4e", 0.4774, 0.7289, 0.0365], ["O", "4e", 0.0169, 0.5921, 0.6059], ["O", "4e", 0.1471, 0.2446, 0.7139], ["O", "4e", 0.0992, 0.5925, 0.1776], ["O", "4e", 0.2426, 0.6663, 0.901], ["O", "4e", 0.3642, 0.2414, 0.551], ["O", "4e", 0.4501, 0.5998, 0.6118], ["O", "4e", 0.4763, 0.0796, 0.3394]], "relaxed_in": "r²SCAN+U (U = 2.3 eV on Co)", "starting_structure": "a calculated one from the Materials Project"}, "values": {"mean_charges_e": {"Mg": 1.78, "Co": 1.47, "As": 2.88, "O": -1.29}, "charges_of_unlike_sites_e": {"O1": -1.35, "O2": -1.3, "O3": -1.24, "O4": -1.25, "O5": -1.3, "O6": -1.29, "O7": -1.28}, "mean_basin_volumes_Å3": {"Mg": 4.9, "Co": 10.6, "As": 7.4, "O": 14.8}}, "ground_state": {"method": "r²SCAN+U", "program": "our DFT code", "energy_above_hull_meV_per_atom": 4, "magnetic_order": "antiferromagnetic"}, "notes_on_the_results": {"notes": ["The remaining notes are on the crystal's structure and ground state.", "The crystal's relaxation moved far from the starting structure."]}, "run_times": {"this_property": ["Our DFT code, r²SCAN+U single point with Bader charges (44 atoms, 72 k-points, spin-polarised): 3.3 min on 16 vCPUs (AMD EPYC)."]}}